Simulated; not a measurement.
{"title": "The residual resistivity of amorphous Ti36W54N10", "composition, at.%": {"Ti": 35.7, "W": 54.3, "N": 10.0}, "series": ["The residual resistivity of amorphous Ti–W–N with Ti:W about 2:3", "The residual resistivity of amorphous Ti–W–N with about 10 at.% N"], "method": "The Kubo–Greenwood formula, summed by our own script on the levels and velocities of plane-wave PAW DFT in VASP 6.6.1, in r²SCAN, PBEsol and LDA, all on structures that PBEsol relaxed at 520 eV on 2×2×2 k-points. Each method has one self-consistent run on each cell, on 8 other inequivalent k-points, at 400 eV, with a Gaussian smearing of 0.1 eV and the PBE PAW datasets N, Ti_pv and W. The runs have no spin, and no moments were tried. A periodic cell conducts perfectly by itself, so each one's conductivity, as a mean over directions, was summed with an added scattering rate η of 0.1 to 0.5 eV (a Lorentzian's half width), and fitted to 1/(ρ + aη) + cη. The result is the cells' mean ρ, and the extrapolation is our own. The atoms are at rest, so it leaves out phonons, as well as grain boundaries, surfaces, spin–orbit coupling and localisation beyond the cell.", "structures found by": "Three glasses of 140 atoms in a cube were quenched on the learned potential PET-MAD-XS, which has no spin, with every mass set to 40 u. Each random packing was held at 4200 K for 4 ps, cooled to 1260 K at a fixed volume, in 20 ps, and then further at zero pressure. The learned potential PET-MAD relaxed its atoms, and PBEsol then relaxed those and its volume. That is a far faster quench than any real one, and a deposited film may be less dense, differently ordered, partly crystalline or of several phases.", "our tests": "We haven't tested the size of the glass's cell, or the speed of its quench.", "lab check": "This method missed its lab check on glasses. r²SCAN (or PBEsol, for one with moments) was off by a factor of 1.5 on average, where our limit for passing is 1.35, against the measured resistivities of 14 amorphous alloys of transition metals with Si, Al or N. It was too low for 12 of them, and sevenfold too low for the richest in Si. It also put two of Ti with Si in the wrong order, among three pairs that differ only in composition. All were of two elements, only one had N, and none had Cu, Ru, Rh, Ir, B, C, O or two transition metals.", "doubts": ["Some of these results are doubtful; see the notes after them."], "results": {"r²SCAN": {"the residual resistivity, in µΩ·cm": 149, "the same from each cell alone, µΩ·cm": [146, 153, 150], "the same from η of 0.2 to 0.6 eV, µΩ·cm": 150, "states at the Fermi level, per eV and atom": 0.77}, "PBEsol": {"the residual resistivity, in µΩ·cm": 139, "the same from each cell alone, µΩ·cm": [136, 141, 139], "the same from η of 0.2 to 0.6 eV, µΩ·cm": 139, "states at the Fermi level, per eV and atom": 0.85}, "LDA": {"the residual resistivity, in µΩ·cm": 135, "the same from each cell alone, µΩ·cm": [133, 137, 135], "the same from η of 0.2 to 0.6 eV, µΩ·cm": 136, "states at the Fermi level, per eV and atom": 0.86}}, "the methods' range, as % of their mean": 10, "each element's rough share of the states at the Fermi level within the atoms' spheres, in r²SCAN, %": {"Ti": 43, "W": 56, "N": 1}, "the relaxed cells, in PBEsol": {"density, g/cm³": 13.0, "shortest and typical distance from an atom of the first element to the nearest of the second, Å": {"N–N": [2.52, 3.01], "N–Ti": [1.91, 2.0], "N–W": [1.99, 2.11], "Ti–Ti": [2.42, 2.73], "Ti–W": [2.39, 2.66], "W–W": [2.4, 2.58]}}, "the first cell": {"vectors, Å": [[12.818, 0.0, 0.0], [0.0, 12.818, 0.0], [0.0, 0.0, 12.818]], "atoms, Å": [["N", 9.2, 12.51, 7.85], ["N", 3.14, 5.3, 5.06], ["N", 9.32, 4.21, 4.6], ["N", 10.62, 4.38, 7.03], ["N", 4.73, 5.28, 8.49], ["N", 9.2, 6.75, 8.4], ["N", 4.27, 2.14, 11.02], ["N", 6.11, 0.5, 5.78], ["N", 9.64, 9.81, 7.94], ["N", 5.63, 0.83, 12.71], ["N", 11.21, 7.71, 5.33], ["N", 9.31, 2.37, 1.85], ["N", 9.91, 9.21, 0.8], ["N", 1.54, 4.52, 10.17], ["Ti", 9.99, 6.38, 4.37], ["Ti", 1.2, 10.19, 8.43], ["Ti", 2.99, 12.25, 7.12], ["Ti", 7.49, 7.46, 5.03], ["Ti", 4.77, 3.25, 9.25], ["Ti", 7.37, 4.64, 4.25], ["Ti", 6.8, 0.16, 3.95], ["Ti", 5.99, 11.66, 12.37], ["Ti", 8.87, 2.21, 3.77], ["Ti", 3.34, 1.06, 9.57], ["Ti", 6.07, 5.27, 6.88], ["Ti", 4.02, 10.33, 1.26], ["Ti", 3.24, 5.45, 9.88], ["Ti", 11.3, 3.67, 4.9], ["Ti", 8.94, 5.35, 6.71], ["Ti", 9.8, 11.6, 9.55], ["Ti", 11.61, 2.49, 2.14], ["Ti", 1.85, 6.81, 5.02], ["Ti", 11.06, 1.45, 10.34], ["Ti", 4.24, 0.87, 4.72], ["Ti", 2.5, 3.14, 11.52], ["Ti", 3.56, 0.45, 12.31], ["Ti", 9.83, 3.48, 8.92], ["Ti", 1.38, 4.1, 5.54], ["Ti", 10.1, 7.95, 7.03], ["Ti", 12.08, 6.04, 6.17], ["Ti", 1.02, 5.55, 8.35], ["Ti", 12.47, 8.05, 3.69], ["Ti", 9.76, 2.54, 12.73], ["Ti", 9.05, 8.67, 9.53], ["Ti", 5.27, 2.9, 12.68], ["Ti", 11.06, 7.28, 11.33], ["Ti", 7.95, 9.69, 6.85], ["Ti", 8.19, 0.21, 6.23], ["Ti", 9.87, 0.29, 1.86], ["Ti", 11.37, 0.03, 12.62], ["Ti", 12.71, 3.5, 9.93], ["Ti", 2.32, 8.71, 0.04], ["Ti", 9.22, 2.81, 6.39], ["Ti", 3.43, 5.18, 7.03], ["Ti", 7.45, 1.08, 0.84], ["Ti", 0.96, 5.98, 11.59], ["Ti", 10.74, 10.09, 11.82], ["Ti", 6.65, 7.84, 10.61], ["Ti", 11.33, 0.73, 4.95], ["Ti", 0.88, 11.32, 0.14], ["Ti", 10.28, 11.15, 6.56], ["Ti", 8.51, 9.03, 2.41], ["Ti", 4.66, 7.36, 8.64], ["Ti", 10.09, 9.22, 4.52], ["W", 4.28, 7.12, 11.67], ["W", 4.87, 11.77, 9.58], ["W", 4.46, 7.14, 1.6], ["W", 7.28, 7.29, 7.89], ["W", 5.08, 8.54, 6.0], ["W", 12.2, 10.81, 4.43], ["W", 7.28, 11.94, 8.7], ["W", 11.2, 10.33, 1.95], ["W", 4.23, 10.98, 3.98], ["W", 12.2, 3.24, 7.42], ["W", 0.06, 11.81, 6.76], ["W", 3.07, 8.5, 3.44], ["W", 4.6, 9.55, 10.98], ["W", 5.78, 8.7, 3.14], ["W", 12.66, 8.38, 0.7], ["W", 6.53, 5.9, 12.63], ["W", 6.18, 9.58, 8.63], ["W", 1.18, 4.0, 1.22], ["W", 1.35, 10.15, 2.53], ["W", 0.9, 1.54, 6.11], ["W", 2.41, 11.13, 10.61], ["W", 1.12, 1.31, 0.82], ["W", 7.64, 3.76, 1.32], ["W", 3.36, 5.19, 0.26], ["W", 5.53, 11.37, 6.39], ["W", 12.56, 8.94, 6.34], ["W", 9.43, 11.63, 3.75], ["W", 8.57, 5.91, 10.19], ["W", 12.63, 5.22, 3.34], ["W", 2.09, 9.84, 5.54], ["W", 8.53, 1.28, 9.12], ["W", 5.55, 0.92, 7.77], ["W", 1.22, 2.2, 3.54], ["W", 2.01, 3.2, 8.5], ["W", 6.66, 11.06, 2.14], ["W", 10.72, 4.51, 11.19], ["W", 5.04, 0.3, 1.82], ["W", 1.4, 6.81, 1.85], ["W", 7.22, 3.26, 8.46], ["W", 7.2, 10.34, 4.57], ["W", 6.04, 5.37, 10.1], ["W", 12.39, 2.88, 12.36], ["W", 1.56, 12.31, 4.57], ["W", 8.68, 10.97, 0.51], ["W", 11.01, 0.8, 7.77], ["W", 11.48, 9.77, 8.85], ["W", 12.45, 11.75, 10.18], ["W", 9.85, 4.49, 2.53], ["W", 3.39, 2.15, 6.79], ["W", 6.11, 1.11, 10.67], ["W", 2.71, 4.99, 3.08], ["W", 3.41, 2.58, 1.94], ["W", 2.58, 12.64, 2.28], ["W", 7.38, 6.59, 2.27], ["W", 9.12, 5.54, 0.07], ["W", 11.76, 5.33, 0.7], ["W", 12.65, 7.64, 8.88], ["W", 12.53, 12.63, 2.52], ["W", 8.67, 8.1, 12.42], ["W", 8.68, 0.07, 11.52], ["W", 7.58, 10.35, 10.95], ["W", 0.79, 0.78, 8.6], ["W", 0.34, 9.2, 11.04], ["W", 0.99, 0.87, 11.12], ["W", 6.33, 8.91, 0.39], ["W", 3.68, 9.9, 8.17], ["W", 6.49, 2.56, 5.88], ["W", 2.18, 7.8, 7.38], ["W", 11.0, 5.74, 8.71], ["W", 4.46, 3.69, 4.72], ["W", 5.3, 4.74, 2.18], ["W", 4.91, 6.42, 4.36], ["W", 10.45, 7.27, 1.84], ["W", 7.71, 3.46, 11.2], ["W", 6.02, 2.45, 3.0], ["W", 2.39, 8.16, 9.98]]}, "notes_on_the_results": {"doubts": ["Its elements have begun to part, on the scale of the whole cell, so the value may depend on the cell's size."]}, "run_times": ["melting and quenching, on the learned potential PET-MAD-XS, 3 runs (140 atoms): 1,049 to 1,057 s each on 4 vCPUs (Intel Xeon).", "relaxations with the learned potential PET-MAD, and not DFT, 3 runs (140 atoms): 23 to 35 s each on 4 vCPUs (AMD EPYC).", "PBEsol relaxation, in VASP, 4 runs (140 atoms): 567 to 3,569 s each on 32 vCPUs (AMD EPYC, Intel Xeon).", "r²SCAN single point with optical matrix elements, in VASP, 3 runs (140 atoms): 1,276 to 2,269 s each on 32 vCPUs (AMD EPYC).", "PBEsol single point with optical matrix elements, in VASP, 3 runs (140 atoms): 1,104 to 1,477 s each on 32 vCPUs (AMD EPYC, Intel Xeon).", "LDA single point with optical matrix elements, in VASP, 3 runs (140 atoms): 1,114 to 1,364 s each on 32 vCPUs (AMD EPYC)."]}